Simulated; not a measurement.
{"material": "amorphous Co₇₃Ge₁₃Zr₉B₅", "nominal_atomic_percent": {"B": 5.0, "Co": 73.0, "Ge": 13.0, "Zr": 9.0}, "how_its_cells_were_made": "The learned potential PET-OMat-S 1.0 cooled 4 melts of about 100 atoms (starting temperature 3100 to 3300 K) at 84 to 92 K/ps, with its pressure corrected to DFT's, to 45% of their starting temperature, and then to 300 K in a few ps. VASP, in r²SCAN at one k-point, with collinear spin from a ferromagnetic start, then relaxed each glass's atoms and volume at 0 K. So fast a quench leaves more disorder than a real glass has, and the composition may really crystallise or unmix.", "cell": "Number 2 of 4. One cell's values scatter about the glass's.", "atoms_in_the_cell": {"B": 5, "Co": 73, "Ge": 13, "Zr": 9}, "structure": {"method": "A learned potential's quench, relaxed in r²SCAN by VASP.", "cubic_cell_side_angstrom": 10.657, "positions_angstrom": {"B": [[6.47, 7.66, 1.97], [10.1, 4.08, 1.45], [0.49, 3.06, 0.34], [4.03, 3.14, 9.61], [9.67, 0.4, 6.37]], "Co": [[8.88, 3.64, 5.58], [0.18, 9.45, 10.45], [5.23, 5.38, 9.67], [5.72, 7.43, 8.64], [8.58, 5.32, 0.93], [4.64, 8.39, 2.48], [9.76, 6.03, 4.8], [8.56, 10.15, 4.85], [8.92, 4.44, 3.22], [6.14, 0.87, 7.83], [6.29, 5.71, 1.34], [8.19, 6.82, 2.83], [0.37, 1.27, 10.23], [7.37, 7.58, 0.13], [8.42, 10.15, 7.61], [4.61, 0.63, 6.05], [4.6, 1.05, 10.06], [1.5, 1.36, 3.71], [8.69, 5.96, 6.97], [1.34, 6.97, 10.58], [1.76, 8.51, 6.21], [9.97, 8.27, 3.87], [6.24, 5.27, 7.44], [4.88, 9.36, 4.56], [8.18, 1.4, 8.91], [6.36, 0.61, 4.32], [3.47, 3.72, 3.36], [10.58, 4.42, 6.83], [3.78, 1.88, 7.87], [9.8, 8.6, 6.33], [6.8, 1.72, 0.08], [0.35, 10.3, 5.16], [5.11, 7.58, 0.32], [1.99, 3.13, 9.55], [5.89, 6.78, 3.74], [5.64, 1.9, 2.26], [7.85, 6.15, 9.11], [8.18, 3.69, 7.82], [5.79, 2.97, 8.73], [7.96, 7.7, 5.13], [3.89, 6.51, 7.21], [3.48, 7.15, 9.4], [1.95, 5.57, 8.26], [10.18, 10.43, 2.93], [10.41, 2.16, 2.08], [4.6, 5.18, 5.21], [9.83, 7.88, 8.65], [5.15, 3.56, 0.65], [6.27, 9.63, 9.14], [7.67, 8.0, 7.57], [1.45, 4.4, 1.35], [4.0, 0.03, 2.15], [7.94, 0.77, 2.61], [2.24, 5.32, 5.81], [3.03, 2.92, 5.49], [0.31, 1.99, 5.99], [3.56, 7.39, 4.94], [7.45, 2.7, 3.98], [7.02, 9.04, 3.48], [7.31, 5.28, 5.05], [8.52, 9.41, 9.81], [9.53, 1.66, 4.24], [7.98, 1.49, 6.23], [6.57, 9.77, 6.21], [1.79, 3.35, 7.29], [9.2, 2.92, 10.57], [0.32, 10.44, 7.79], [8.72, 9.03, 1.77], [0.71, 8.31, 1.89], [10.58, 6.04, 2.25], [3.92, 4.24, 7.68], [1.24, 0.06, 1.52], [7.57, 3.22, 1.72]], "Ge": [[9.05, 0.57, 0.58], [5.76, 7.43, 6.07], [2.23, 0.59, 6.27], [2.28, 0.59, 9.24], [10.31, 2.36, 8.25], [9.7, 7.34, 0.37], [1.33, 6.89, 4.07], [0.39, 6.67, 6.86], [5.79, 4.34, 3.18], [4.0, 1.41, 3.95], [1.53, 8.4, 8.65], [7.26, 4.11, 10.07], [2.97, 5.06, 10.43]], "Zr": [[10.37, 5.02, 9.53], [2.76, 2.15, 1.26], [3.43, 6.12, 2.35], [3.99, 9.37, 7.6], [3.06, 9.22, 0.36], [5.78, 3.0, 6.01], [0.76, 3.94, 3.95], [2.33, 9.47, 3.67], [6.25, 10.05, 1.06]]}}, "density": {"method": "The volume that VASP's r²SCAN gave after the learned potential's quench.", "known_error": "Against 31 measured amorphous metals it was 3% high on average, and its root-mean-square error in a change was 9%.", "g_per_cm3": 8.4}}